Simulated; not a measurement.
{"material": "amorphous Nb₀.₈P₀.₂O₂.₅ on 4H-SiC", "family": "amorphous insulators on GaN and silicon carbide", "design": {"channel": "4H-SiC", "host": "Nb", "guest": "P", "share": 0.2, "nitrogen": 0}, "what": "one periodic stack of amorphous Nb₀.₈P₀.₂O₂.₅ and 4H-SiC(0001), with two interfaces", "formula": "Nb21C120H24O77P5Si120", "method": "Quenched from the melt with the learned potential PET-MAD, and partly relaxed in r²SCAN with the channel's inner planes held. The barriers use this stack's line-up, HSE06 edges for the channel, and dielectric-dependent PBE0 edges for the vibrating glass. The channel is two mirrored halves, whose backs are capped with hydrogen and face each other across a gap.", "check_against_measurements": {"summary": "Barriers for holes were compared with 18 photoemission values from three groups, mostly of simple oxides on GaN. A change of insulator within one group's values was 0.63 eV off, against 1.03 eV for predicting no change, but among the metal oxides alone it was hardly better than predicting no change. Barriers for electrons failed the same check (1.6 eV off, no better than no change), and oxynitrides, the interface's own dipole and the other properties are unchecked.", "properties": {"barrier for holes": {"bar": "missed, with an error in a change of 0.63 eV, where 0.5 was allowed and predicting no change gives 1.03", "least_change_taken_as_resolved": "0.65 eV"}}, "failed": {"barrier for electrons": "an error in a change of 1.63 eV, against a bar of 0.50 and 1.60 for predicting no change"}}, "known_limit": "Against 12 measured cases on GaN and SiC, ten of this method's conduction edges were within about 0.8 eV, as often high as low. MgO's was about 3 eV too low, and that of an oxide of Al and Ti 1.5 eV too high. So a change in the barrier for electrons between insulators was no better than predicting none.", "caveats": ["By our own rule, a cell is partly crystallised if its cations' strongest Bragg peak is over half a perfect crystal's. Glassy ones have 0.15 to 0.4 of it, and some lie between.", "The hybrid's gaps of these glasses can miss those of real films by about 2 eV either way. Silica's is 9.9 eV against a measured 8.9 (Afanas'ev and Stesmans, 2000), and MgO's barriers on GaN are 2.3 eV for holes and 0.1 for electrons, against a measured 1.2 and 2.8 (Supardan and colleagues, 2019)."], "quench_ps": 13.8, "partly_crystallised": false, "strongest_bragg_peak_of_the_cations": 0.401, "barriers_ev": {"electrons": -0.246, "holes": 2.474}, "r2scan_gap_at_one_k_point_ev": 1.871, "largest_force_left_ev_angstrom": 0.137, "structure_from_learned_potential": {"lattice_angstrom": [[9.228, 5.328, 0.0], [-9.228, 5.328, 0.0], [0.0, 0.0, 49.298]], "sites_fractional": [["Si", 0.0023, 0.5057, 0.5555], ["Si", 0.169, 0.8363, 0.5534], ["Si", 0.9989, 0.0038, 0.5564], ["Si", 0.1672, 0.3405, 0.5578], ["Si", 0.3322, 0.667, 0.5572], ["Si", 0.3352, 0.1663, 0.5555], ["Si", 0.5082, 0.5046, 0.5579], ["Si", 0.6719, 0.8392, 0.5565], ["Si", 0.4998, 0.0013, 0.5541], ["Si", 0.6728, 0.3329, 0.5568], ["Si", 0.8353, 0.671, 0.5554], ["Si", 0.8354, 0.1696, 0.5558], ["C", 0.1696, 0.67, 0.5425], ["C", 0.3349, 0.0027, 0.5414], ["C", 0.1692, 0.1717, 0.545], ["C", 0.3374, 0.5024, 0.5448], ["C", 0.5003, 0.8335, 0.5444], ["C", 0.5035, 0.3342, 0.5448], ["C", 0.6684, 0.6709, 0.5431], ["C", 0.8352, 0.004, 0.5425], ["C", 0.6676, 0.1664, 0.5429], ["C", 0.834, 0.5022, 0.5433], ["C", 0.0026, 0.8381, 0.5432], ["C", 0.0015, 0.337, 0.5433], ["Si", 0.1672, 0.6669, 0.5045], ["Si", 0.3337, 0.0006, 0.5039], ["Si", 0.167, 0.168, 0.5055], ["Si", 0.3341, 0.5004, 0.5057], ["Si", 0.4999, 0.8328, 0.5052], ["Si", 0.5008, 0.3337, 0.5055], ["Si", 0.6665, 0.6673, 0.5051], ["Si", 0.8335, 0.0005, 0.5048], ["Si", 0.6669, 0.1667, 0.5047], ["Si", 0.8331, 0.5, 0.505], ["Si", 1.0, 0.8341, 0.5047], ["Si", 0.0004, 0.3338, 0.5051], ["C", 0.1667, 0.5, 0.4922], ["C", 0.3333, 0.8333, 0.4922], ["C", 0.1667, 1.0, 0.4922], ["C", 0.3333, 0.3333, 0.4922], ["C", 0.5, 0.6667, 0.4922], ["C", 0.5, 0.1667, 0.4922], ["C", 0.6667, 0.5, 0.4922], ["C", 0.8333, 0.8333, 0.4922], ["C", 0.6667, 1.0, 0.4922], ["C", 0.8333, 0.3333, 0.4922], ["C", 0.0, 0.6667, 0.4922], ["C", 0.0, 0.1667, 0.4922], ["Si", 0.1667, 0.5, 0.4537], ["Si", 0.3333, 0.8333, 0.4537], ["Si", 0.1667, 1.0, 0.4537], ["Si", 0.3333, 0.3333, 0.4537], ["Si", 0.5, 0.6667, 0.4537], ["Si", 0.5, 0.1667, 0.4537], ["Si", 0.6667, 0.5, 0.4537], ["Si", 0.8333, 0.8333, 0.4537], ["Si", 0.6667, 1.0, 0.4537], ["Si", 0.8333, 0.3333, 0.4537], ["Si", 0.0, 0.6667, 0.4537], ["Si", 0.0, 0.1667, 0.4537], ["C", 0.1667, 0.6667, 0.4409], ["C", 0.3333, 0.0, 0.4409], ["C", 0.1667, 0.1667, 0.4409], ["C", 0.3333, 0.5, 0.4409], ["C", 0.5, 0.8333, 0.4409], ["C", 0.5, 0.3333, 0.4409], ["C", 0.6667, 0.6667, 0.4409], ["C", 0.8333, 0.0, 0.4409], ["C", 0.6667, 0.1667, 0.4409], ["C", 0.8333, 0.5, 0.4409], ["C", 0.0, 0.8333, 0.4409], ["C", 0.0, 0.3333, 0.4409], ["Si", 0.1667, 0.6667, 0.4027], ["Si", 0.3333, 0.0, 0.4027], ["Si", 0.1667, 0.1667, 0.4027], ["Si", 0.3333, 0.5, 0.4027], ["Si", 0.5, 0.8333, 0.4027], ["Si", 0.5, 0.3333, 0.4027], ["Si", 0.6667, 0.6667, 0.4027], ["Si", 0.8333, 0.0, 0.4027], ["Si", 0.6667, 0.1667, 0.4027], ["Si", 0.8333, 0.5, 0.4027], ["Si", 0.0, 0.8333, 0.4027], ["Si", 0.0, 0.3333, 0.4027], ["C", 1.0, 0.5, 0.39], ["C", 0.1667, 0.8333, 0.39], ["C", 0.0, 0.0, 0.39], ["C", 0.1667, 0.3333, 0.39], ["C", 0.3333, 0.6667, 0.39], ["C", 0.3333, 0.1667, 0.39], ["C", 0.5, 0.5, 0.39], ["C", 0.6667, 0.8333, 0.39], ["C", 0.5, 1.0, 0.39], ["C", 0.6667, 0.3333, 0.39], ["C", 0.8333, 0.6667, 0.39], ["C", 0.8333, 0.1667, 0.39], ["Si", 1.0, 0.5, 0.3516], ["Si", 0.1667, 0.8333, 0.3516], ["Si", 0.0, 0.0, 0.3516], ["Si", 0.1667, 0.3333, 0.3516], ["Si", 0.3333, 0.6667, 0.3516], ["Si", 0.3333, 0.1667, 0.3516], ["Si", 0.5, 0.5, 0.3516], ["Si", 0.6667, 0.8333, 0.3516], ["Si", 0.5, 1.0, 0.3516], ["Si", 0.6667, 0.3333, 0.3516], ["Si", 0.8333, 0.6667, 0.3516], ["Si", 0.8333, 0.1667, 0.3516], ["C", 0.1667, 0.6667, 0.3388], ["C", 0.3333, 0.0, 0.3388], ["C", 0.1667, 0.1667, 0.3388], ["C", 0.3333, 0.5, 0.3388], ["C", 0.5, 0.8333, 0.3388], ["C", 0.5, 0.3333, 0.3388], ["C", 0.6667, 0.6667, 0.3388], ["C", 0.8333, 0.0, 0.3388], ["C", 0.6667, 0.1667, 0.3388], ["C", 0.8333, 0.5, 0.3388], ["C", 0.0, 0.8333, 0.3388], ["C", 0.0, 0.3333, 0.3388], ["H", 0.1667, 0.6667, 0.3171], ["H", 0.3333, 0.0, 0.3171], ["H", 0.1667, 0.1667, 0.3171], ["H", 0.3333, 0.5, 0.3171], ["H", 0.5, 0.8333, 0.3171], ["H", 0.5, 0.3333, 0.3171], ["H", 0.6667, 0.6667, 0.3171], ["H", 0.8333, 0.0, 0.3171], ["H", 0.6667, 0.1667, 0.3171], ["H", 0.8333, 0.5, 0.3171], ["H", 0.0, 0.8333, 0.3171], ["H", 0.0, 0.3333, 0.3171], ["Si", 0.0006, 0.5036, 0.0014], ["Si", 0.1701, 0.8415, 0.9982], ["Si", 0.9967, 0.0035, 0.9981], ["Si", 0.1684, 0.3368, 0.0021], ["Si", 0.3292, 0.6646, 0.9998], ["Si", 0.3358, 0.1722, 0.0021], ["Si", 0.4995, 0.5059, 0.0007], ["Si", 0.6676, 0.8383, 0.9997], ["Si", 0.4994, 0.0035, 0.9998], ["Si", 0.6766, 0.3351, 0.9985], ["Si", 0.8244, 0.6668, 0.9977], ["Si", 0.8378, 0.1687, 0.0021], ["C", 0.1673, 0.6736, 0.0121], ["C", 0.3338, 0.0037, 0.0133], ["C", 0.1654, 0.1666, 0.0127], ["C", 0.3335, 0.5027, 0.0142], ["C", 0.4978, 0.8349, 0.0115], ["C", 0.5061, 0.3385, 0.0116], ["C", 0.6653, 0.6711, 0.0132], ["C", 0.8341, 0.001, 0.0135], ["C", 0.6676, 0.1666, 0.0129], ["C", 0.8333, 0.505, 0.0124], ["C", 0.9984, 0.8351, 0.0098], ["C", 0.0017, 0.3372, 0.0143], ["Si", 0.1669, 0.6685, 0.0507], ["Si", 0.3332, 0.0001, 0.0512], ["Si", 0.1657, 0.1658, 0.0511], ["Si", 0.3336, 0.5009, 0.0516], ["Si", 0.4996, 0.8334, 0.0505], ["Si", 0.5019, 0.3346, 0.0507], ["Si", 0.6667, 0.6676, 0.051], ["Si", 0.8336, 0.9996, 0.0513], ["Si", 0.6665, 0.1666, 0.051], ["Si", 0.8328, 0.5011, 0.0507], ["Si", 0.9995, 0.8333, 0.0498], ["Si", 0.0003, 0.3341, 0.0518], ["C", 0.1667, 0.5, 0.0637], ["C", 0.3333, 0.8333, 0.0637], ["C", 0.1667, 1.0, 0.0637], ["C", 0.3333, 0.3333, 0.0637], ["C", 0.5, 0.6667, 0.0637], ["C", 0.5, 0.1667, 0.0637], ["C", 0.6667, 0.5, 0.0637], ["C", 0.8333, 0.8333, 0.0637], ["C", 0.6667, 1.0, 0.0637], ["C", 0.8333, 0.3333, 0.0637], ["C", 0.0, 0.6667, 0.0637], ["C", 0.0, 0.1667, 0.0637], ["Si", 0.1667, 0.5, 0.1021], ["Si", 0.3333, 0.8333, 0.1021], ["Si", 0.1667, 1.0, 0.1021], ["Si", 0.3333, 0.3333, 0.1021], ["Si", 0.5, 0.6667, 0.1021], ["Si", 0.5, 0.1667, 0.1021], ["Si", 0.6667, 0.5, 0.1021], ["Si", 0.8333, 0.8333, 0.1021], ["Si", 0.6667, 1.0, 0.1021], ["Si", 0.8333, 0.3333, 0.1021], ["Si", 0.0, 0.6667, 0.1021], ["Si", 0.0, 0.1667, 0.1021], ["C", 0.1667, 0.6667, 0.1149], ["C", 0.3333, 0.0, 0.1149], ["C", 0.1667, 0.1667, 0.1149], ["C", 0.3333, 0.5, 0.1149], ["C", 0.5, 0.8333, 0.1149], ["C", 0.5, 0.3333, 0.1149], ["C", 0.6667, 0.6667, 0.1149], ["C", 0.8333, 0.0, 0.1149], ["C", 0.6667, 0.1667, 0.1149], ["C", 0.8333, 0.5, 0.1149], ["C", 0.0, 0.8333, 0.1149], ["C", 0.0, 0.3333, 0.1149], ["Si", 0.1667, 0.6667, 0.1532], ["Si", 0.3333, 0.0, 0.1532], ["Si", 0.1667, 0.1667, 0.1532], ["Si", 0.3333, 0.5, 0.1532], ["Si", 0.5, 0.8333, 0.1532], ["Si", 0.5, 0.3333, 0.1532], ["Si", 0.6667, 0.6667, 0.1532], ["Si", 0.8333, 0.0, 0.1532], ["Si", 0.6667, 0.1667, 0.1532], ["Si", 0.8333, 0.5, 0.1532], ["Si", 0.0, 0.8333, 0.1532], ["Si", 0.0, 0.3333, 0.1532], ["C", 1.0, 0.5, 0.1659], ["C", 0.1667, 0.8333, 0.1659], ["C", 0.0, 0.0, 0.1659], ["C", 0.1667, 0.3333, 0.1659], ["C", 0.3333, 0.6667, 0.1659], ["C", 0.3333, 0.1667, 0.1659], ["C", 0.5, 0.5, 0.1659], ["C", 0.6667, 0.8333, 0.1659], ["C", 0.5, 1.0, 0.1659], ["C", 0.6667, 0.3333, 0.1659], ["C", 0.8333, 0.6667, 0.1659], ["C", 0.8333, 0.1667, 0.1659], ["Si", 1.0, 0.5, 0.2043], ["Si", 0.1667, 0.8333, 0.2043], ["Si", 0.0, 0.0, 0.2043], ["Si", 0.1667, 0.3333, 0.2043], ["Si", 0.3333, 0.6667, 0.2043], ["Si", 0.3333, 0.1667, 0.2043], ["Si", 0.5, 0.5, 0.2043], ["Si", 0.6667, 0.8333, 0.2043], ["Si", 0.5, 1.0, 0.2043], ["Si", 0.6667, 0.3333, 0.2043], ["Si", 0.8333, 0.6667, 0.2043], ["Si", 0.8333, 0.1667, 0.2043], ["C", 0.1667, 0.6667, 0.2171], ["C", 0.3333, 0.0, 0.2171], ["C", 0.1667, 0.1667, 0.2171], ["C", 0.3333, 0.5, 0.2171], ["C", 0.5, 0.8333, 0.2171], ["C", 0.5, 0.3333, 0.2171], ["C", 0.6667, 0.6667, 0.2171], ["C", 0.8333, 0.0, 0.2171], ["C", 0.6667, 0.1667, 0.2171], ["C", 0.8333, 0.5, 0.2171], ["C", 0.0, 0.8333, 0.2171], ["C", 0.0, 0.3333, 0.2171], ["H", 0.1667, 0.6667, 0.2388], ["H", 0.3333, 0.0, 0.2388], ["H", 0.1667, 0.1667, 0.2388], ["H", 0.3333, 0.5, 0.2388], ["H", 0.5, 0.8333, 0.2388], ["H", 0.5, 0.3333, 0.2388], ["H", 0.6667, 0.6667, 0.2388], ["H", 0.8333, 0.0, 0.2388], ["H", 0.6667, 0.1667, 0.2388], ["H", 0.8333, 0.5, 0.2388], ["H", 0.0, 0.8333, 0.2388], ["H", 0.0, 0.3333, 0.2388], ["O", 0.0788, 0.2351, 0.7464], ["O", 0.3752, 0.0082, 0.7951], ["Nb", 0.6319, 0.6552, 0.9394], ["O", 0.7536, 0.5025, 0.6327], ["Nb", 0.9657, 0.1492, 0.8701], ["O", 0.3059, 0.6375, 0.9673], ["O", 0.8358, 0.6784, 0.5879], ["O", 0.0186, 0.0642, 0.6417], ["O", 0.535, 0.5104, 0.5905], ["O", 0.7107, 0.3277, 0.9664], ["O", 0.0443, 0.3521, 0.6967], ["O", 0.4, 0.5671, 0.6983], ["O", 0.4075, 0.252, 0.8068], ["O", 0.1184, 0.875, 0.67], ["O", 0.9513, 0.3785, 0.6317], ["P", 0.331, 0.9904, 0.5994], ["Nb", 0.1379, 0.0714, 0.6688], ["O", 0.1793, 0.3414, 0.9695], ["O", 0.9436, 0.307, 0.866], ["P", 0.5212, 0.2326, 0.6696], ["O", 0.349, 0.7669, 0.7596], ["O", 0.7936, 0.1532, 0.9239], ["Nb", 0.767, 0.2599, 0.6202], ["O", 0.7999, 0.1819, 0.7352], ["O", 0.2588, 0.5019, 0.7479], ["O", 0.9567, 0.0668, 0.9057], ["O", 0.0856, 0.4249, 0.9265], ["O", 0.0185, 0.5198, 0.5881], ["O", 0.7819, 0.0619, 0.6903], ["Nb", 0.7419, 0.2103, 0.847], ["O", 0.1985, 0.8782, 0.9646], ["O", 0.2008, 0.6899, 0.6414], ["Nb", 0.1567, 0.5109, 0.6139], ["Nb", 0.8753, 0.3415, 0.943], ["Nb", 0.8002, 0.2519, 0.7719], ["O", 0.8188, 0.4232, 0.9167], ["O", 0.6356, 0.5182, 0.9151], ["O", 0.0158, 0.3983, 0.7714], ["O", 0.9957, 0.4896, 0.9689], ["O", 0.5322, 0.1314, 0.8346], ["O", 0.6147, 0.2167, 0.692], ["O", 0.8199, 0.2654, 0.8138], ["O", 0.3324, 0.1309, 0.5896], ["O", 0.4317, 0.2893, 0.8852], ["O", 0.0247, 0.1192, 0.8358], ["Nb", 0.9591, 0.1874, 0.7123], ["O", 0.7006, 0.3356, 0.8689], ["O", 0.1806, 0.2275, 0.8783], ["O", 0.4522, 0.6256, 0.9252], ["Nb", 0.266, 0.4833, 0.9413], ["O", 0.3099, 0.6537, 0.5905], ["Nb", 0.3972, 0.4717, 0.6659], ["P", 0.1426, 0.3734, 0.7639], ["O", 0.54, 0.8431, 0.7217], ["O", 0.855, 0.1707, 0.9693], ["O", 0.6506, 0.0412, 0.7798], ["O", 0.5241, 0.3763, 0.6729], ["O", 0.756, 0.0505, 0.8591], ["O", 0.1946, 0.8577, 0.5873], ["O", 0.6776, 0.8502, 0.9665], ["O", 0.2996, 0.3353, 0.9225], ["O", 0.16, 0.3634, 0.591], ["P", 0.3997, 0.1149, 0.8191], ["O", 0.8319, 0.1677, 0.5891], ["O", 0.1039, 0.0417, 0.7859], ["O", 0.2467, 0.0851, 0.9139], ["O", 0.4858, 0.0529, 0.734], ["O", 0.4905, 0.5192, 0.9678], ["O", 0.5912, 0.2211, 0.6428], ["Nb", 0.607, 0.034, 0.7023], ["O", 0.2527, 0.7315, 0.7002], ["O", 0.4832, 0.013, 0.9664], ["O", 0.6875, 0.8578, 0.5894], ["Nb", 0.2712, 0.8425, 0.6637], ["O", 0.7952, 0.8126, 0.6333], ["O", 0.9806, 0.0119, 0.9648], ["Nb", 0.8447, 0.0163, 0.9383], ["O", 0.3421, 0.1742, 0.968], ["O", 0.2028, 0.3445, 0.7903], ["Nb", 0.1818, 0.1686, 0.8101], ["Nb", 0.3534, 0.6796, 0.723], ["O", 0.7856, 0.6585, 0.9653], ["O", 0.9851, 0.0093, 0.5891], ["O", 0.5455, 0.5947, 0.644], ["Nb", 0.3501, 0.0459, 0.9448], ["O", 0.0406, 0.0652, 0.7], ["O", 0.3256, 0.9754, 0.6294], ["O", 0.6918, 0.3181, 0.5894], ["O", 0.261, 0.4839, 0.6425], ["Nb", 0.8406, 0.9834, 0.6163], ["P", 0.2856, 0.2324, 0.8997], ["Nb", 0.4647, 0.9625, 0.7661], ["O", 0.2577, 0.0541, 0.8351], ["Nb", 0.6241, 0.3463, 0.9023], ["O", 0.3622, 0.1057, 0.6731], ["Nb", 0.6969, 0.6125, 0.6176], ["O", 0.7516, 0.0818, 0.634], ["O", 0.2529, 0.2717, 0.6681], ["O", 0.7459, 0.8314, 0.9208], ["O", 0.4814, 0.9335, 0.6743], ["O", 0.4723, 0.9986, 0.5882], ["O", 0.7058, 0.3398, 0.7687], ["O", 0.5226, 0.1721, 0.922]]}, "structure_after_r2scan": {"lattice_angstrom": [[9.228, 5.328, 0.0], [-9.228, 5.328, 0.0], [0.0, 0.0, 49.298]], "sites_fractional": [["Si", 0.0016, 0.5015, 0.5556], ["Si", 0.1664, 0.8323, 0.5533], ["Si", 0.9955, 0.9995, 0.5564], ["Si", 0.1656, 0.3351, 0.557], ["Si", 0.3307, 0.6621, 0.5569], ["Si", 0.3326, 0.1623, 0.5555], ["Si", 0.5065, 0.5001, 0.5575], ["Si", 0.6687, 0.8356, 0.5559], ["Si", 0.4964, 0.9973, 0.5546], ["Si", 0.6705, 0.3284, 0.5568], ["Si", 0.8335, 0.6664, 0.5555], ["Si", 0.8328, 0.1662, 0.5557], ["C", 0.1679, 0.6667, 0.5426], ["C", 0.3328, 0.9993, 0.5414], ["C", 0.1667, 0.1669, 0.5449], ["C", 0.3364, 0.4984, 0.5444], ["C", 0.4978, 0.8305, 0.5443], ["C", 0.5014, 0.3301, 0.5448], ["C", 0.6672, 0.6677, 0.5432], ["C", 0.833, 0.0009, 0.5425], ["C", 0.6646, 0.1622, 0.5429], ["C", 0.833, 0.4985, 0.5435], ["C", 0.9999, 0.8341, 0.5433], ["C", 0.9998, 0.3332, 0.5431], ["Si", 0.167, 0.6663, 0.5046], ["Si", 0.3335, 0.0002, 0.5039], ["Si", 0.1665, 0.167, 0.5054], ["Si", 0.3341, 0.4997, 0.5055], ["Si", 0.4994, 0.8324, 0.5052], ["Si", 0.5004, 0.3328, 0.5055], ["Si", 0.6664, 0.6668, 0.5051], ["Si", 0.8333, 0.0002, 0.5047], ["Si", 0.6663, 0.1657, 0.5048], ["Si", 0.833, 0.4993, 0.5051], ["Si", 0.9995, 0.8335, 0.5048], ["Si", 1.0, 0.3332, 0.505], ["C", 0.1667, 0.5, 0.4922], ["C", 0.3333, 0.8333, 0.4922], ["C", 0.1667, 1.0, 0.4922], ["C", 0.3333, 0.3333, 0.4922], ["C", 0.5, 0.6667, 0.4922], ["C", 0.5, 0.1667, 0.4922], ["C", 0.6667, 0.5, 0.4922], ["C", 0.8333, 0.8333, 0.4922], ["C", 0.6667, 1.0, 0.4922], ["C", 0.8333, 0.3333, 0.4922], ["C", 0.0, 0.6667, 0.4922], ["C", 0.0, 0.1667, 0.4922], ["Si", 0.1667, 0.5, 0.4537], ["Si", 0.3333, 0.8333, 0.4537], ["Si", 0.1667, 1.0, 0.4537], ["Si", 0.3333, 0.3333, 0.4537], ["Si", 0.5, 0.6667, 0.4537], ["Si", 0.5, 0.1667, 0.4537], ["Si", 0.6667, 0.5, 0.4537], ["Si", 0.8333, 0.8333, 0.4537], ["Si", 0.6667, 1.0, 0.4537], ["Si", 0.8333, 0.3333, 0.4537], ["Si", 0.0, 0.6667, 0.4537], ["Si", 0.0, 0.1667, 0.4537], ["C", 0.1667, 0.6667, 0.4409], ["C", 0.3333, 0.0, 0.4409], ["C", 0.1667, 0.1667, 0.4409], ["C", 0.3333, 0.5, 0.4409], ["C", 0.5, 0.8333, 0.4409], ["C", 0.5, 0.3333, 0.4409], ["C", 0.6667, 0.6667, 0.4409], ["C", 0.8333, 0.0, 0.4409], ["C", 0.6667, 0.1667, 0.4409], ["C", 0.8333, 0.5, 0.4409], ["C", 0.0, 0.8333, 0.4409], ["C", 0.0, 0.3333, 0.4409], ["Si", 0.1667, 0.6667, 0.4027], ["Si", 0.3333, 0.0, 0.4027], ["Si", 0.1667, 0.1667, 0.4027], ["Si", 0.3333, 0.5, 0.4027], ["Si", 0.5, 0.8333, 0.4027], ["Si", 0.5, 0.3333, 0.4027], ["Si", 0.6667, 0.6667, 0.4027], ["Si", 0.8333, 0.0, 0.4027], ["Si", 0.6667, 0.1667, 0.4027], ["Si", 0.8333, 0.5, 0.4027], ["Si", 0.0, 0.8333, 0.4027], ["Si", 0.0, 0.3333, 0.4027], ["C", 1.0, 0.5, 0.39], ["C", 0.1667, 0.8333, 0.39], ["C", 0.0, 0.0, 0.39], ["C", 0.1667, 0.3333, 0.39], ["C", 0.3333, 0.6667, 0.39], ["C", 0.3333, 0.1667, 0.39], ["C", 0.5, 0.5, 0.39], ["C", 0.6667, 0.8333, 0.39], ["C", 0.5, 1.0, 0.39], ["C", 0.6667, 0.3333, 0.39], ["C", 0.8333, 0.6667, 0.39], ["C", 0.8333, 0.1667, 0.39], ["Si", 1.0, 0.5, 0.3516], ["Si", 0.1667, 0.8333, 0.3516], ["Si", 0.0, 0.0, 0.3516], ["Si", 0.1667, 0.3333, 0.3516], ["Si", 0.3333, 0.6667, 0.3516], ["Si", 0.3333, 0.1667, 0.3516], ["Si", 0.5, 0.5, 0.3516], ["Si", 0.6667, 0.8333, 0.3516], ["Si", 0.5, 1.0, 0.3516], ["Si", 0.6667, 0.3333, 0.3516], ["Si", 0.8333, 0.6667, 0.3516], ["Si", 0.8333, 0.1667, 0.3516], ["C", 0.1667, 0.6667, 0.3388], ["C", 0.3333, 0.0, 0.3388], ["C", 0.1667, 0.1667, 0.3388], ["C", 0.3333, 0.5, 0.3388], ["C", 0.5, 0.8333, 0.3388], ["C", 0.5, 0.3333, 0.3388], ["C", 0.6667, 0.6667, 0.3388], ["C", 0.8333, 0.0, 0.3388], ["C", 0.6667, 0.1667, 0.3388], ["C", 0.8333, 0.5, 0.3388], ["C", 0.0, 0.8333, 0.3388], ["C", 0.0, 0.3333, 0.3388], ["H", 0.1667, 0.6667, 0.3171], ["H", 0.3333, 0.0, 0.3171], ["H", 0.1667, 0.1667, 0.3171], ["H", 0.3333, 0.5, 0.3171], ["H", 0.5, 0.8333, 0.3171], ["H", 0.5, 0.3333, 0.3171], ["H", 0.6667, 0.6667, 0.3171], ["H", 0.8333, 0.0, 0.3171], ["H", 0.6667, 0.1667, 0.3171], ["H", 0.8333, 0.5, 0.3171], ["H", 0.0, 0.8333, 0.3171], ["H", 0.0, 0.3333, 0.3171], ["Si", 0.9998, 0.5015, 0.0011], ["Si", 0.1684, 0.838, 0.9986], ["Si", 0.9964, 0.0014, 0.9986], ["Si", 0.168, 0.3344, 0.0019], ["Si", 0.3284, 0.662, 0.9996], ["Si", 0.3348, 0.1699, 0.0017], ["Si", 0.4983, 0.503, 0.0004], ["Si", 0.6666, 0.8369, 0.9997], ["Si", 0.4983, 0.0013, 0.9999], ["Si", 0.6762, 0.3329, 0.9982], ["Si", 0.8235, 0.6642, 0.9977], ["Si", 0.8368, 0.1669, 0.0022], ["C", 0.1666, 0.6708, 0.012], ["C", 0.3328, 0.0018, 0.0132], ["C", 0.1651, 0.1648, 0.0127], ["C", 0.333, 0.5006, 0.014], ["C", 0.4968, 0.8327, 0.0113], ["C", 0.5055, 0.3362, 0.0112], ["C", 0.6643, 0.6693, 0.0128], ["C", 0.8332, 0.9994, 0.0135], ["C", 0.6668, 0.1649, 0.0127], ["C", 0.8328, 0.503, 0.0122], ["C", 0.9972, 0.8327, 0.0099], ["C", 0.0015, 0.3356, 0.014], ["Si", 0.1667, 0.6678, 0.0507], ["Si", 0.333, 0.9998, 0.0512], ["Si", 0.1658, 0.1655, 0.0511], ["Si", 0.3335, 0.5006, 0.0515], ["Si", 0.4994, 0.8329, 0.0505], ["Si", 0.5019, 0.3342, 0.0505], ["Si", 0.6663, 0.6673, 0.0509], ["Si", 0.8333, 0.9993, 0.0513], ["Si", 0.6663, 0.1663, 0.051], ["Si", 0.8327, 0.5006, 0.0506], ["Si", 0.9992, 0.8328, 0.0499], ["Si", 0.0003, 0.3339, 0.0516], ["C", 0.1667, 0.5, 0.0637], ["C", 0.3333, 0.8333, 0.0637], ["C", 0.1667, 1.0, 0.0637], ["C", 0.3333, 0.3333, 0.0637], ["C", 0.5, 0.6667, 0.0637], ["C", 0.5, 0.1667, 0.0637], ["C", 0.6667, 0.5, 0.0637], ["C", 0.8333, 0.8333, 0.0637], ["C", 0.6667, 1.0, 0.0637], ["C", 0.8333, 0.3333, 0.0637], ["C", 0.0, 0.6667, 0.0637], ["C", 0.0, 0.1667, 0.0637], ["Si", 0.1667, 0.5, 0.1021], ["Si", 0.3333, 0.8333, 0.1021], ["Si", 0.1667, 1.0, 0.1021], ["Si", 0.3333, 0.3333, 0.1021], ["Si", 0.5, 0.6667, 0.1021], ["Si", 0.5, 0.1667, 0.1021], ["Si", 0.6667, 0.5, 0.1021], ["Si", 0.8333, 0.8333, 0.1021], ["Si", 0.6667, 1.0, 0.1021], ["Si", 0.8333, 0.3333, 0.1021], ["Si", 0.0, 0.6667, 0.1021], ["Si", 0.0, 0.1667, 0.1021], ["C", 0.1667, 0.6667, 0.1149], ["C", 0.3333, 0.0, 0.1149], ["C", 0.1667, 0.1667, 0.1149], ["C", 0.3333, 0.5, 0.1149], ["C", 0.5, 0.8333, 0.1149], ["C", 0.5, 0.3333, 0.1149], ["C", 0.6667, 0.6667, 0.1149], ["C", 0.8333, 0.0, 0.1149], ["C", 0.6667, 0.1667, 0.1149], ["C", 0.8333, 0.5, 0.1149], ["C", 0.0, 0.8333, 0.1149], ["C", 0.0, 0.3333, 0.1149], ["Si", 0.1667, 0.6667, 0.1532], ["Si", 0.3333, 0.0, 0.1532], ["Si", 0.1667, 0.1667, 0.1532], ["Si", 0.3333, 0.5, 0.1532], ["Si", 0.5, 0.8333, 0.1532], ["Si", 0.5, 0.3333, 0.1532], ["Si", 0.6667, 0.6667, 0.1532], ["Si", 0.8333, 0.0, 0.1532], ["Si", 0.6667, 0.1667, 0.1532], ["Si", 0.8333, 0.5, 0.1532], ["Si", 0.0, 0.8333, 0.1532], ["Si", 0.0, 0.3333, 0.1532], ["C", 1.0, 0.5, 0.1659], ["C", 0.1667, 0.8333, 0.1659], ["C", 0.0, 0.0, 0.1659], ["C", 0.1667, 0.3333, 0.1659], ["C", 0.3333, 0.6667, 0.1659], ["C", 0.3333, 0.1667, 0.1659], ["C", 0.5, 0.5, 0.1659], ["C", 0.6667, 0.8333, 0.1659], ["C", 0.5, 1.0, 0.1659], ["C", 0.6667, 0.3333, 0.1659], ["C", 0.8333, 0.6667, 0.1659], ["C", 0.8333, 0.1667, 0.1659], ["Si", 1.0, 0.5, 0.2043], ["Si", 0.1667, 0.8333, 0.2043], ["Si", 0.0, 0.0, 0.2043], ["Si", 0.1667, 0.3333, 0.2043], ["Si", 0.3333, 0.6667, 0.2043], ["Si", 0.3333, 0.1667, 0.2043], ["Si", 0.5, 0.5, 0.2043], ["Si", 0.6667, 0.8333, 0.2043], ["Si", 0.5, 1.0, 0.2043], ["Si", 0.6667, 0.3333, 0.2043], ["Si", 0.8333, 0.6667, 0.2043], ["Si", 0.8333, 0.1667, 0.2043], ["C", 0.1667, 0.6667, 0.2171], ["C", 0.3333, 0.0, 0.2171], ["C", 0.1667, 0.1667, 0.2171], ["C", 0.3333, 0.5, 0.2171], ["C", 0.5, 0.8333, 0.2171], ["C", 0.5, 0.3333, 0.2171], ["C", 0.6667, 0.6667, 0.2171], ["C", 0.8333, 0.0, 0.2171], ["C", 0.6667, 0.1667, 0.2171], ["C", 0.8333, 0.5, 0.2171], ["C", 0.0, 0.8333, 0.2171], ["C", 0.0, 0.3333, 0.2171], ["H", 0.1667, 0.6667, 0.2388], ["H", 0.3333, 0.0, 0.2388], ["H", 0.1667, 0.1667, 0.2388], ["H", 0.3333, 0.5, 0.2388], ["H", 0.5, 0.8333, 0.2388], ["H", 0.5, 0.3333, 0.2388], ["H", 0.6667, 0.6667, 0.2388], ["H", 0.8333, 0.0, 0.2388], ["H", 0.6667, 0.1667, 0.2388], ["H", 0.8333, 0.5, 0.2388], ["H", 0.0, 0.8333, 0.2388], ["H", 0.0, 0.3333, 0.2388], ["O", 0.0615, 0.1758, 0.7463], ["O", 0.3599, 0.9569, 0.7943], ["Nb", 0.6317, 0.6387, 0.9386], ["O", 0.7556, 0.4779, 0.6321], ["Nb", 0.9552, 0.11, 0.8715], ["O", 0.3059, 0.6331, 0.9669], ["O", 0.8323, 0.6672, 0.5883], ["O", 0.0007, 0.0121, 0.6421], ["O", 0.5339, 0.5027, 0.5902], ["O", 0.7116, 0.3242, 0.9659], ["O", 0.0248, 0.3015, 0.6968], ["O", 0.3677, 0.4951, 0.6982], ["O", 0.3861, 0.1966, 0.8068], ["O", 0.1137, 0.8359, 0.6706], ["O", 0.951, 0.3677, 0.6311], ["P", 0.3227, 0.9848, 0.6], ["Nb", 0.1402, 0.03, 0.6651], ["O", 0.1804, 0.3361, 0.9692], ["O", 0.9307, 0.2665, 0.8638], ["P", 0.5207, 0.192, 0.6721], ["O", 0.3266, 0.7104, 0.7574], ["O", 0.8023, 0.1437, 0.9232], ["Nb", 0.7663, 0.2529, 0.6201], ["O", 0.7811, 0.1098, 0.7342], ["O", 0.2354, 0.4437, 0.7483], ["O", 0.9557, 0.0405, 0.9066], ["O", 0.0877, 0.4242, 0.9266], ["O", 0.02, 0.5107, 0.5883], ["O", 0.7779, 0.9989, 0.6897], ["Nb", 0.7289, 0.1627, 0.8477], ["O", 0.194, 0.8697, 0.9648], ["O", 0.2128, 0.6765, 0.6391], ["Nb", 0.1591, 0.4982, 0.6133], ["Nb", 0.877, 0.3364, 0.9434], ["Nb", 0.7764, 0.1753, 0.7721], ["O", 0.8163, 0.4045, 0.9151], ["O", 0.6336, 0.4997, 0.9153], ["O", 0.9879, 0.3312, 0.7703], ["O", 0.9948, 0.4889, 0.9683], ["O", 0.5158, 0.0804, 0.8341], ["O", 0.6203, 0.1679, 0.6922], ["O", 0.7961, 0.1906, 0.8131], ["O", 0.327, 0.1259, 0.5896], ["O", 0.4284, 0.278, 0.8848], ["O", 0.0054, 0.0618, 0.8376], ["Nb", 0.9521, 0.1343, 0.7113], ["O", 0.6845, 0.2906, 0.8682], ["O", 0.1743, 0.2013, 0.877], ["O", 0.4514, 0.614, 0.9244], ["Nb", 0.2675, 0.4781, 0.9414], ["O", 0.3108, 0.6433, 0.5901], ["Nb", 0.3803, 0.4176, 0.664], ["P", 0.1209, 0.3137, 0.7639], ["O", 0.521, 0.7776, 0.7186], ["O", 0.8542, 0.1682, 0.9692], ["O", 0.6295, 0.9629, 0.778], ["O", 0.5159, 0.3293, 0.6781], ["O", 0.7407, 0.0075, 0.862], ["O", 0.1888, 0.8524, 0.587], ["O", 0.6769, 0.8496, 0.9663], ["O", 0.289, 0.3239, 0.9208], ["O", 0.1602, 0.352, 0.5903], ["P", 0.3831, 0.0615, 0.8188], ["O", 0.8278, 0.1645, 0.5889], ["O", 0.0779, 0.9848, 0.7874], ["O", 0.2468, 0.0747, 0.914], ["O", 0.4749, 0.9911, 0.733], ["O", 0.4886, 0.5116, 0.9674], ["O", 0.5867, 0.1938, 0.6438], ["Nb", 0.6074, 0.9824, 0.7025], ["O", 0.2469, 0.6869, 0.6978], ["O", 0.4824, 0.0093, 0.9665], ["O", 0.6798, 0.8538, 0.5888], ["Nb", 0.2749, 0.8144, 0.6646], ["O", 0.7666, 0.7819, 0.6325], ["O", 0.9799, 0.0075, 0.9651], ["Nb", 0.8379, 0.0024, 0.9398], ["O", 0.3397, 0.1678, 0.9675], ["O", 0.1778, 0.2847, 0.7907], ["Nb", 0.1599, 0.1113, 0.8116], ["Nb", 0.3346, 0.6204, 0.7214], ["O", 0.7848, 0.6531, 0.9651], ["O", 0.9769, 0.0003, 0.5891], ["O", 0.5357, 0.5424, 0.6451], ["Nb", 0.3435, 0.0335, 0.9454], ["O", 0.0694, 0.0519, 0.6977], ["O", 0.3069, 0.9669, 0.6299], ["O", 0.6862, 0.3106, 0.5895], ["O", 0.2516, 0.4534, 0.6425], ["Nb", 0.8283, 0.9611, 0.6163], ["P", 0.2815, 0.2192, 0.8993], ["Nb", 0.4448, 0.9031, 0.7656], ["O", 0.2404, 0.9957, 0.8347], ["Nb", 0.619, 0.324, 0.9014], ["O", 0.3643, 0.0588, 0.6762], ["Nb", 0.6926, 0.5864, 0.6175], ["O", 0.7559, 0.071, 0.634], ["O", 0.268, 0.2212, 0.6541], ["O", 0.7422, 0.8173, 0.921], ["O", 0.4813, 0.8931, 0.6731], ["O", 0.4642, 0.9916, 0.5889], ["O", 0.6675, 0.2475, 0.7683], ["O", 0.5207, 0.1582, 0.9215]]}, "definitions": "The barrier for holes is the channel's valence edge less the insulator's, and that for electrons is the insulator's conduction edge less the channel's. By our own rule, the glass's valence edge passes over one filled level for every 20 anions, which in oxides usually puts it 0.2 to 0.7 eV under the highest, and with nitrogen can put it further. Its conduction edge passes over up to as many empty levels that are spread over fewer than ten atoms.", "run_times": ["r²SCAN and HSE06 on the channel's crystal (8 atoms): 8 s on 16 vCPUs (Intel Xeon).", "melt, quench and vibrations of the glass with PET-MAD, 6 runs (105 atoms): 912 to 1,042 s each on 4 vCPUs (Intel Xeon).", "r²SCAN relaxation of the glass in the DFT code, 6 runs (105 atoms): 412 to 742 s each on 16 vCPUs (AMD EPYC, Intel Xeon).", "levels of the glass in the DFT code, once with HSE06 and twice with dielectric-dependent PBE0, 6 runs (105 atoms): 262 to 660 s each on 16 vCPUs (AMD EPYC).", "melt and quench of the insulator on the channel with PET-MAD, 10 runs (271 atoms): 1,289 to 2,453 s each on 16 vCPUs (AMD EPYC).", "r²SCAN relaxation of the stack in the DFT code, 10 runs (367 atoms): 304 to 1,024 s each on 16 vCPUs (AMD EPYC, Intel Xeon)."]}